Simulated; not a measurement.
{"formula": "KCu4AsS4", "space_group": "P2_1", "property": "the band gap in LAK, TASK, mTASK or HLE17, semilocal stand-ins for a hybrid", "method": {"name": "a meta-GGA made for gaps, starting from the crystal as relaxed in r²SCAN", "program": "VASP 6.6.1", "settings": {"functional": "HLE17"}, "run_in": "HLE17", "in_general": "Each meta-GGA is self-consistent on the ground state's structure and magnetic order, without spin–orbit coupling. Against measured gaps, our mean signed errors for s–p semiconductors and for insulators over 4.5 eV were: TASK +0.1 and −0.5 eV, mTASK +0.4 and +0.5, LAK −0.2 and −2.4, HLE17 −0.3 and −1.7, and r²SCAN −0.6 and −2.5. All were low for oxides with empty d shells, and TASK averaged −0.7 in oxides and fluorides. VASP gives the levels, and our own scripts find the band edges. Any check in GPAW calls Libxc through a wrapper of our own for LAK and HLE17, and makes some of its PAW files afresh.", "caveats": ["HLE17's authors scaled its exchange and correlation empirically, partly to match semiconductors' measured band gaps, and this crystal may have been among those used."]}, "structure": {"cell": {"a": 6.498, "b": 6.388, "c": 9.571, "beta": 102.97}, "sites": [["K", "2a", 0.1749, 0, 0.1363], ["Cu", "2a", 0.1347, 0.4907, 0.3889], ["Cu", "2a", 0.2065, 0.143, 0.5462], ["Cu", "2a", 0.4242, 0.1156, 0.8739], ["Cu", "2a", 0.48, 0.8543, 0.514], ["As", "2a", 0.3014, 0.6392, 0.7474], ["S", "2a", 0.0375, 0.4421, 0.6017], ["S", "2a", 0.1138, 0.9059, 0.8082], ["S", "2a", 0.3438, 0.4379, 0.9481], ["S", "2a", 0.4391, 0.622, 0.341]], "relaxed_in": "r²SCAN", "starting_structure": "a measured one from the Crystallography Open Database"}, "values": {"band_gap_in_HLE17_in_eV": 1.81, "excess_of_the_least_direct_gap_over_the_band_gap_in_HLE17_in_eV": 0.09}, "notes_on_the_results": {"notes": ["Band gap in HLE17, by VASP, on the structure that r²SCAN gave: 1.81 eV, indirect, from Γ to the zone-boundary point k = (0, 0, 0.5). The least direct gap is 1.90 eV, at the zone-boundary point k = (0, 0, 0.5). Here k is in the reciprocal axes of the conventional cell.", "Band gap in r²SCAN itself, by our DFT code in the ground state: 1.43 eV, indirect, from a point near k = (0.15, 0, −0.1) to the zone-boundary point k = (0, 0, 0.5)."]}, "run_times": {"this_calculation": ["VASP, HLE17 ground state and band-edge search (20 atoms, 24 k-points): 28 min on 16 vCPUs (AMD EPYC)."]}}